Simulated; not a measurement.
{"film": "amorphous GeSe₂", "guest": "Ge", "charge": "0", "method": "Plane-wave PAW DFT in our DFT code, at Γ, in fixed periodic cells with one added atom of the guest. Many starts were proposed by a learned potential, and r²SCAN found every structure here, with a cutoff of 330 eV, coarse grids and a held total spin. Energies are single points at those structures, with a free spin and the program's search for lower electronic states, in r²SCAN, r²SCAN+rVV10 and PBEsol at 570 eV, and in HSE06 and DD-PBE0 at 510 eV. (The cutoffs are smooth, and the program's warnings quote their upper ends, 10% higher.) Another method may prefer another site, spin or path than r²SCAN's. DD-PBE0 is PBE0 with 1/ε∞ of exact exchange, here 0.18. A full shell with a wide gap was tested for a magnetic state only in r²SCAN. There is no spin–orbit coupling, and no thermal or zero-point term. A cell's highest filled and lowest empty Kohn–Sham levels are given where they lie at the guest, shifted for its images, which can put them outside the gap.", "cells": "The film is modelled by 6 periodic cells, with no surface, which were chosen from 10 for a low energy and a wide gap. First a learned NEP potential quenched them from the melt at a median rate of about 0.5 K/ps under 0.3 GPa, and the learned PET-MAD-S 1.6 annealed those. r²SCAN, in an earlier build of our DFT code, then aged each by keeping whichever of over 100 local disturbances lowered it, and r²SCAN+rVV10 relaxed it to zero stress. This record uses 3 of them. ", "check_against_measurements": "This film and charge haven't been checked. In the method's main check, which it missed, singly charged ions' barriers in SiO₂ and As₂Se₃ were about a quarter too low. Six looser comparisons were from 56% too low to 31% too high, and four disputed or doubtful measurements were missed by factors of 2 to 9.", "known_errors": "Cells' barriers scatter by a median 21% of their mean. A missed chain leaves a barrier too high, and a missed site too low. Searched twice as hard from another seed, 11 barriers under 2.8 eV moved by a mean of 7% (37% at worst). Higher ones are usually too high: 11 moved by a mean of 12% (39% at worst), mostly downwards. The RPA, at r²SCAN's structures, differed from 113 full shells' barriers by a mean of 4%, and VASP's r²SCAN from 14 barriers by 1%. In cells four times as large, 9 barriers at charge +1 moved by a mean of 1.4%, and 3 other saddles weren't found again. Real films have rarer and deeper traps, and other defects, than a few small cells do.", "film_alone": {"atoms_in_a_cell": {"Ge": 34, "Se": 68}, "density_g_per_cm3": 4.15, "r²SCAN_permittivity_at_Γ_as_a_median_of_three_cells": {"static": 7.86, "optical": 5.7}, "flaws_summed_over_these_cells": {"Ge with 2 bonds": 5, "Ge with 3 bonds": 3, "Se with 3 bonds": 4, "Se with 1 bonds": 1}}, "definitions": "A cell's barrier is the highest top on the lowest chain of hops found that takes the guest from its lowest site to a site at least 10 Å away, and counts from the lowest site. The search, in r²SCAN, pulled the guest from the low sites in many directions, ran elastic bands between some of them, converged the saddles that mattered, and relaxed to both sides of each. The other methods were run only at the first site and r²SCAN's one or two highest tops, so they can miss their own highest. It's that atom's own barrier, with no field and no other defect. The charge is the whole cell's, and the barrier has no correction for its images. The film's strain energy is that of its atoms as they stand, with the guest taken away, over the untouched film. Its lasting change compares the last site with the first, each emptied and relaxed. Two of the film's atoms count as bonded up to 0.33 Å over their covalent radii's sum, unless both are Si, Ge, B or P and they share two or more N, O or C neighbours. A bond is listed as broken or made only if their distance also changes by over 0.5 Å, and a metal's contacts with metals, Si or Ge aren't listed.", "this_charge's_mean_energy_over_the_stablest_at_mid-gap_eV": {"r²SCAN": 0.0, "HSE06": 0.0}, "methods_spread_percent_of_r²SCAN's": 21, "methods_agree_on_the_cells'_order": false, "by_cell": {"cell 1": {"search": "8 paths that a learned potential proposed, 135 pulls (29 of them drawing together atoms of the film that had lost a bond) and 15 bands met 130 sites and 36 converged saddles, in 10,017 force calls, of which the last 4,377 gained little or nothing.", "r²SCAN": {"lowest_site": {"film's_bonds_changed": {"broken": {"Se–Se": 1}}, "neighbours_Å": "Se 2.47, Se 2.47, Se 2.65", "guest's_Bader_charge_e": 0.72, "cell's_moment_μB": 0, "film's_strain_energy_eV": 1.74, "atoms_within_3.6_Å_of_the_guest_xyz": "Se -1.73 -0.26 -1.74; Se 0.45 2.43 -0.14; Se 1.89 -0.94 -1.60; Se 0.49 0.63 3.03; Ge -0.10 2.76 2.11; Se -0.52 -3.42 0.89"}, "highest_top": {"distance_from_the_lowest_site_Å": 5.4, "film's_bonds_changed_since_then": {"broken": {"Ge–Se": 3}, "made": {"Ge–Se": 1, "Se–Se": 1}}, "neighbours_Å": "Se 2.44, Ge 2.57, Ge 2.61, Se 2.77, Se 2.91", "guest's_Bader_charge_e": 0.56, "cell's_moment_μB": 0, "lowest_empty_level": {"share_on_the_guest": 0.14}, "film's_strain_energy_eV": 3.08, "atoms_within_3.6_Å_of_the_guest_xyz": "Se -1.26 1.91 0.83; Ge -1.51 -0.72 -1.95; Ge 0.36 -1.09 2.35; Se 2.52 0.71 0.91; Se 0.77 1.72 -2.22; Se 1.07 -2.45 -1.76; Ge -1.36 2.54 -1.40; Ge -0.53 -3.49 -0.51"}, "hops": [{"top_eV": 1.2, "neighbours_at_the_top_Å": "Se 2.39, Se 2.57, Se 2.83", "next_site_eV": 0.3, "neighbours_there_Å": "Se 2.48, Ge 2.59, Se 2.65", "guest_moves_Å": 3.2, "film's_largest_move_Å": 1.7, "lesser_sites_passed": 1}, {"top_eV": 1.02, "neighbours_at_the_top_Å": "Se 2.60, Se 2.61, Ge 2.63", "next_site_eV": 0.32, "neighbours_there_Å": "Se 2.57, Ge 2.63, Se 2.73, Se 2.87", "guest_moves_Å": 0.5, "film's_largest_move_Å": 1.5}, {"top_eV": 1.18, "neighbours_at_the_top_Å": "Se 2.57, Ge 2.62, Se 2.84, Se 2.96", "next_site_eV": 0.2, "neighbours_there_Å": "Ge 2.54, Se 2.60, Se 2.60", "guest_moves_Å": 4.1, "film's_largest_move_Å": 2.0, "lesser_sites_passed": 6}, {"neighbours_at_the_top_Å": "Se 2.44, Ge 2.57, Ge 2.61, Se 2.77, Se 2.91", "next_site_eV": 0.38, "neighbours_there_Å": "Se 2.59, Se 2.62, Se 2.62", "guest_moves_Å": 5.8, "film's_largest_move_Å": 2.4, "lesser_sites_passed": 8}, {"top_eV": 1.17, "neighbours_at_the_top_Å": "Se 2.52, Se 2.69", "next_site_eV": 0.5, "neighbours_there_Å": "Se 2.44, Se 2.67, Se 2.85, Se 2.91", "guest_moves_Å": 2.7, "film's_largest_move_Å": 1.9, "lesser_sites_passed": 4}, {"top_eV": 1.08, "neighbours_at_the_top_Å": "Se 2.46, Se 2.68, Se 2.97", "next_site_eV": 0.61, "neighbours_there_Å": "Se 2.48, Se 2.63, Se 2.71, Se 2.87", "guest_moves_Å": 2.8, "film's_largest_move_Å": 1.8, "lesser_sites_passed": 2}], "film's_bonds_changed_at_the_end": {"broken": {"Ge–Se": 1, "Se–Se": 1}, "made": {"Ge–Se": 1, "Se–Se": 1}}, "lasting_change_in_the_film_eV": 0.56}}, "cell 2": {"search": "189 pulls and 14 bands met 143 sites and 26 converged saddles, in 12,904 force calls, of which the last 4,162 gained little or nothing.", "r²SCAN": {"lowest_site": {"film's_bonds_changed": {"broken": {"Se–Se": 1}}, "neighbours_Å": "Se 2.50, Se 2.59, Se 2.69", "guest's_Bader_charge_e": 0.73, "cell's_moment_μB": 0, "film's_strain_energy_eV": 1.75, "atoms_within_3.6_Å_of_the_guest_xyz": "Se 2.02 0.51 1.37; Se -1.45 -1.00 1.90; Se 0.90 -2.46 -0.62; Ge -0.21 -2.91 1.40; Se -0.80 -0.97 -3.07"}, "highest_top": {"distance_from_the_lowest_site_Å": 7.9, "film's_bonds_changed_since_then": {"broken": {"Ge–Se": 1}}, "neighbours_Å": "Se 2.38, Se 2.63", "guest's_Bader_charge_e": 0.8, "cell's_moment_μB": 0, "lowest_empty_level": {"share_on_the_guest": 0.51}, "film's_strain_energy_eV": 2.26, "atoms_within_3.6_Å_of_the_guest_xyz": "Se 1.51 -0.40 -1.79; Se 0.90 2.26 0.99; Se -1.90 0.91 2.52"}, "hops": [{"top_eV": 0.54, "neighbours_at_the_top_Å": "Se 2.44, Se 2.44", "next_site_eV": 0.15, "neighbours_there_Å": "Se 2.40, Se 2.48, Se 2.88", "guest_moves_Å": 2.3, "film's_largest_move_Å": 1.0}, {"top_eV": 0.97, "neighbours_at_the_top_Å": "Se 2.45, Se 2.61, Se 2.89", "next_site_eV": 0.49, "neighbours_there_Å": "Se 2.49, Se 2.62, Se 2.68, Se 2.81", "guest_moves_Å": 3.5, "film's_largest_move_Å": 0.5, "lesser_sites_passed": 1}, {"top_eV": 1.62, "neighbours_at_the_top_Å": "Se 2.43, Se 2.68", "next_site_eV": 1.2, "neighbours_there_Å": "Se 2.43, Se 2.61, Se 2.69", "guest_moves_Å": 3.8, "film's_largest_move_Å": 1.2, "lesser_sites_passed": 1}, {"top_eV": 1.74, "neighbours_at_the_top_Å": "Se 2.38, Se 2.63", "next_site_eV": 0.97, "neighbours_there_Å": "Se 2.48, Se 2.68, Se 2.72", "guest_moves_Å": 2.8, "film's_largest_move_Å": 2.0, "lesser_sites_passed": 2}, {"top_eV": 1.49, "neighbours_at_the_top_Å": "Se 2.60, Se 2.66, Se 2.69, Ge 2.86", "next_site_eV": 0.7, "neighbours_there_Å": "Se 2.47, Ge 2.54, Se 2.66", "guest_moves_Å": 0.9, "film's_largest_move_Å": 1.3}, {"top_eV": 1.37, "neighbours_at_the_top_Å": "Ge 2.48, Se 2.54, Se 2.74, Se 2.99", "next_site_eV": 0.73, "neighbours_there_Å": "Se 2.42, Ge 2.50, Se 2.56", "guest_moves_Å": 1.2, "film's_largest_move_Å": 1.0}], "film's_bonds_changed_at_the_end": {"broken": {"Ge–Se": 1}, "made": {"Se–Se": 1}}, "lasting_change_in_the_film_eV": 0.0}}, "cell 3": {"search": "11 paths that a learned potential proposed, 112 pulls (30 of them drawing together atoms of the film that had lost a bond) and 12 bands met 150 sites and 35 converged saddles, in 9,948 force calls, of which the last 3,904 gained little or nothing.", "r²SCAN": {"lowest_site": {"film's_bonds_changed": {"broken": {"Ge–Se": 2, "Se–Se": 1}, "made": {"Ge–Se": 2}}, "neighbours_Å": "Se 2.46, Se 2.52, Se 2.53", "guest's_Bader_charge_e": 0.7, "cell's_moment_μB": 0, "highest_filled_level": {"share_on_the_guest": 0.09}, "film's_strain_energy_eV": 1.61, "atoms_within_3.6_Å_of_the_guest_xyz": "Se 1.16 2.04 -0.75; Se 0.57 -1.84 -1.62; Se -2.29 0.33 -1.03; Ge -3.19 -1.55 -0.02; Se -1.68 -2.90 1.25"}, "highest_top": {"distance_from_the_lowest_site_Å": 6.5, "film's_bonds_changed_since_then": {"broken": {"Ge–Se": 2}, "made": {"Ge–Se": 2, "Se–Se": 1}}, "neighbours_Å": "Se 2.38, Se 2.56, Se 2.79", "guest's_Bader_charge_e": 0.68, "cell's_moment_μB": 0.0, "guest's_Hirshfeld_moment_μB": 0.06, "film's_strain_energy_eV": 2.68}, "hops": [{"top_eV": 1.55, "neighbours_at_the_top_Å": "Se 2.51, Se 2.56, Se 2.64", "next_site_eV": 0.62, "neighbours_there_Å": "Se 2.46, Se 2.54, Ge 2.58", "guest_moves_Å": 1.5, "film's_largest_move_Å": 2.2, "lesser_sites_passed": 4}, {"top_eV": 1.81, "neighbours_at_the_top_Å": "Se 2.46, Ge 2.65, Se 2.73, Ge 2.95", "next_site_eV": 0.69, "neighbours_there_Å": "Se 2.50, Se 2.50, Ge 2.59", "guest_moves_Å": 1.8, "film's_largest_move_Å": 1.8}, {"top_eV": 2.02, "neighbours_at_the_top_Å": "Se 2.44, Se 2.48", "next_site_eV": 1.04, "neighbours_there_Å": "Se 2.49, Se 2.51, Se 2.77, Se 2.98", "guest_moves_Å": 3.6, "film's_largest_move_Å": 1.0, "lesser_sites_passed": 1}, {"top_eV": 1.74, "neighbours_at_the_top_Å": "Se 2.43, Se 2.60, Se 2.70, Se 2.97", "next_site_eV": 1.09, "neighbours_there_Å": "Se 2.46, Se 2.52, Ge 2.56, Se 2.99", "guest_moves_Å": 1.7, "film's_largest_move_Å": 1.6, "lesser_sites_passed": 3}, {"top_eV": 1.73, "neighbours_at_the_top_Å": "Se 2.48, Ge 2.51, Se 2.77, Se 2.97, Se 2.97", "next_site_eV": 0.57, "neighbours_there_Å": "Se 2.45, Ge 2.54, Se 2.57", "guest_moves_Å": 2.7, "film's_largest_move_Å": 1.4, "lesser_sites_passed": 3}, {"top_eV": 2.14, "neighbours_at_the_top_Å": "Se 2.38, Se 2.56, Se 2.79", "next_site_eV": 1.27, "neighbours_there_Å": "Se 2.44, Se 2.69, Se 2.75", "guest_moves_Å": 7.3, "film's_largest_move_Å": 1.2, "lesser_sites_passed": 7}], "film's_bonds_changed_at_the_end": {"broken": {"Ge–Se": 3}, "made": {"Ge–Se": 2, "Se–Se": 1}}, "lasting_change_in_the_film_eV": -0.26}}}, "doubts": ["Some of these results are doubtful; see the notes after them."], "notes_on_the_results": {"doubts": ["At the lowest site in cell 1, the guest binds to or undoes a flaw of the cell's own (Ge with 2 bonds, Se with 3 bonds), which may hold some of the charge, and may be rarer in a real film.", "In cell 1 the guest leaves the film damaged, so a lower way probably exists, which may be a collective one.", "At the highest top in cell 3, the state in r²SCAN, r²SCAN+rVV10, HSE06 and DD-PBE0 has opposite spins on different atoms, but the structure was found without spin.", "At the lowest site in cell 3, the guest binds to or undoes a flaw of the cell's own (Se with 1 bonds), which may hold some of the charge, and may be rarer in a real film."]}, "run_times": ["further relaxations at one charge, in r²SCAN at the searches' cutoff, in our DFT code, 3 runs (103 atoms): 126 to 140 s each on one H100.", "a stretch of the search for hops, in r²SCAN at the searches' cutoff, in our DFT code, 6 runs (103 atoms): 433 to 1,048 s each on one H100.", "searches for saddles and their ends with a learned potential, and not DFT, 4 runs (103 atoms): 468 to 576 s each on one shared H100.", "saddles from proposed paths, in r²SCAN at the searches' cutoff, in our DFT code, 2 runs (103 atoms): 235 to 340 s each on one H100.", "bands that could complete a lower chain, in r²SCAN at the searches' cutoff, in our DFT code, 4 runs (103 atoms): 63 to 76 s each on one H100.", "single points in r²SCAN, with the search for lower states, in our DFT code, 11 runs (102 to 103 atoms): 189 to 4,095 s each on 8 vCPUs (AMD EPYC 9755).", "single points in r²SCAN, then r²SCAN+rVV10, then PBEsol, with the search for lower states, in our DFT code, 8 runs (103 atoms): 472 to 2,229 s each on 8 vCPUs (AMD EPYC 9755).", "single points in HSE06, then DD-PBE0, with the search for lower states, in our DFT code, 8 runs (103 atoms): 50 to 124 s each on one H100.", "relaxations of the film with the guest taken out, in r²SCAN at the searches' cutoff, in our DFT code, 3 runs (102 atoms): 819 to 1,396 s each on 4 vCPUs (AMD EPYC 9755)."]}